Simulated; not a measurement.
{"formula": "MnH2P3O10·2H2O", "space_group": "P2/c", "property": "band gap", "method": {"name": "HSE06, without phonons or spin–orbit coupling", "program": "dft", "known_error": "In our tests on 44 magnetic insulators of 3d metals, HSE06 missed the measured gap, mostly an edge of absorption, by 0.7 eV on average, and was usually too wide."}, "notes": ["Excitations within a partly filled d shell can absorb light far below this gap.", "Coordinates of k are in the reciprocal axes of the conventional cell.", "The remaining notes are on the crystal's structure and ground state.", "r²SCAN+U+rVV10 can choose the wrong magnetic order, or give one to a crystal that really has none."], "values": {"band_gap_eV": 3.55, "gap_type": "indirect, but nearly direct", "valence_top_at": "zone-boundary point k = (0, 0, 0.5)", "conduction_bottom_at": "zone-boundary point k = (0.5, 0.5, 0)", "least_direct_gap_eV": 3.58, "least_direct_gap_at": "zone-boundary point k = (0.5, 0.5, 0)", "sizes_of_the_largest_moments_within_atomic_spheres_μB": {"Mn": 3.34}}, "structure": {"cell": {"a": 7.705, "b": 4.883, "c": 12.298, "beta": 97.25}, "sites": [["Mn", "2a", 0, 0, 0], ["H", "4g", 0.2926, 0.0704, 0.3562], ["H", "4g", 0.4989, 0.3705, 0.1376], ["H", "4g", 0.5181, 0.0492, 0.639], ["P", "2e", 0, 0.7529, 0.25], ["P", "4g", 0.2246, 0.4915, 0.0996], ["O", "4g", 0.0876, 0.0921, 0.846], ["O", "4g", 0.1406, 0.4512, 0.7104], ["O", "4g", 0.1439, 0.3207, 0.5097], ["O", "4g", 0.1986, 0.19, 0.0748], ["O", "4g", 0.4215, 0.45, 0.6275], ["O", "4g", 0.4131, 0.116, 0.3471]], "relaxed_in": "r²SCAN+U+rVV10 (U = 1.7 eV on Mn)", "starting_structure": "a calculated one from the Materials Project"}, "ground_state": {"method": "r²SCAN+U+rVV10", "program": "dft", "energy_above_hull_meV_per_atom": 20, "band_gap_eV": 1.87, "magnetic_order": "antiferromagnetic"}, "run_times": {"this_property": ["HSE06 single point with band energies (44 atoms, 18 k-points, bands at 11 k-points, spin-polarised): 1.9 min on 16 vCPUs (AMD EPYC)."]}}